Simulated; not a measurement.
{"fragment": "AlH2(acac)", "formula": "AlC5H9O2", "abbreviations": {"acac": "acetylacetonate, C5H7O2"}, "face": "Pt(111)", "about": "Part of a network of reactions for the thermal atomic layer deposition of Pt on itself. The slab was cut from the crystal at rev-vdW-DF2's lattice (a = 3.954 Å), and is 6.8 Å thick, with its lowest 50% of atoms held. In rev-vdW-DF2's tests of this slab with Cl, CO and an adatom, a finer k-mesh than the energies' moved an energy of adsorption by up to 0.02 eV (1.5%), a wider cell (where the site was the same) by 0.03 eV (1.7%), and more held layers by 0.04 eV (2.7%), where the percentages are of those energies' mean size.", "method": "Plane-wave PAW DFT. rev-vdW-DF2 made the structures and vibrations, from starts that learned potentials proposed, and r²SCAN+rVV10, optB88-vdW and RPBE are single points on those structures. optB88-vdW is close kin to rev-vdW-DF2, so their agreement shows little, and RPBE has no dispersion, so it binds large fragments too weakly. A star marks what is adsorbed. Each fragment is alone in its cell on a clean face, where a film that grows is crowded and rough. Energies are electronic, with no zero-point energy unless they say so. The slab is Pt76, with its lowest 38 atoms held, in a cell of 1.29 nm² by 25 Å, with a dipole correction. Its k-mesh is 2×2 shifted for structures and 3×3 shifted for energies, which are extrapolated from a Gaussian smearing of 0.2 eV. Each energy had a search for lower electronic states. rev-vdW-DF2's also tested for a magnet, and the other methods have spin only where it found one. Free molecules and solids were relaxed in rev-vdW-DF2 too, in cells and meshes of their own, and each method has one cutoff for them and the slab. Atoms count as bonded within 1.22 times the sum of their covalent radii plus 0.1 Å, and hollows of different stacking aren't told apart. Wavenumbers are with the slab held still, so by the reduced mass the stretch of a bond to one of its atoms is too low, by up to about half where that atom is much the lighter.", "search": "The learned potential PET-MAD relaxed 112 starts, which were made by docking it at random sites. It then tried 96 changes to the lowest. Another learned potential relaxed 144 more starts. DFT relaxed 3 of the proposed structures.", "known_errors": ["Against 9 binding energies of H, O and small molecules on Ru, Rh and Ir, derived from measurements, the mean absolute error was 0.33 eV (29% of the mean size) in rev-vdW-DF2, 0.49 (43%) in r²SCAN+rVV10, 0.33 (29%) in optB88-vdW and 0.29 (25%) in RPBE. In rev-vdW-DF2, all of them were too strong. RPBE's error is mostly that of NH₃ and two alkanes, which it binds too weakly or not at all. In rev-vdW-DF2, 7 differences between them of over 0.2 eV (0.61 on average) were 25% off, and 100% had the right sign. So rev-vdW-DF2 missed our pass mark (0.2 eV and 25%, with differences under 50% off and 85% right in sign). Trends between faces are barely tested. No measured case had a halogen, a precursor or a large ligand, or was on Mo or a compound.", "In all 26 whole reactions that were checked against tabulated enthalpies (of metal halides, carbonyls and RuO₄), all four methods put the way from the gaseous precursor to the film too far uphill, by a mean 1.6 to 1.9 eV a molecule (47% to 57% of the mean size). Their spread doesn't show this error, and how it's shared among the steps is unknown.", "A random 75 early fragments were searched again, about three times as hard and from another seed. In rev-vdW-DF2 that found a state over 0.1 eV lower (3% of a mean formation energy) in 6 of them, by at most 0.8 eV. The larger ones among them had had about 50 to 65 starts on PET-MAD, where later ones have 112."], "first_starts_that_became_something_else_on_PET-MAD": {"AlH(acac)* + H*": 51, "Al(acac)* + 2 H*": 51}, "adsorption_energy_eV": {"reaction": "AlH2(acac)(g) → AlH2(acac)*", "rev-vdW-DF2": -0.31, "r²SCAN+rVV10": -0.62, "optB88-vdW": -0.35, "RPBE": 1.3, "range": "1.92 eV, 298% of their mean size (0.31 eV without RPBE)", "signs": "differ, but only by RPBE's"}, "formation_energy_eV": {"reaction": "Al(solid) + 5 CH4(g) + 2 H2O(g) → AlH2(acac)* + 7.5 H2(g)", "rev-vdW-DF2": 3.93, "r²SCAN+rVV10": 4.31, "optB88-vdW": 3.54, "RPBE": 6.49, "range": "2.95 eV, 65% of their mean size (0.77 eV without RPBE)", "signs": "agree"}, "desorption": {"about": "Whole, by detailed balance with an ideal gas, assuming that every collision sticks with no barrier, on 15 sites a nm². It may react sooner. The adsorbate's atoms vibrate harmonically on a rigid slab, with imaginary modes and those under 50 cm⁻¹ raised to that, which understates the entropy of what is loosely bound.", "°C": [200, 300, 400], "rev-vdW-DF2_zero_point_change_on_adsorbing_eV": -0.04, "unbound_at_this_structure_or_too_weakly_bound_for_a_rate_in": ["rev-vdW-DF2", "r²SCAN+rVV10", "optB88-vdW", "RPBE"]}, "in_rev-vdW-DF2": {"bonded": "C to 1 Pt (×2)", "bonds_to_the_slab_Å": {"C6–Pt(s)": [2.17], "C8–Pt(s)": [2.07]}, "own_bonds_Å": {"C2–C6": 1.53, "Al1–O7": 1.82, "C6–O7": 1.34, "C6–C8": 1.56, "C8–C10": 1.49, "C10–C11": 1.48, "Al1–O15": 1.95, "C10–O15": 1.26, "Al1–H16": 1.6, "Al1–H17": 1.58}, "bader_charge_e": 0.08, "bader_charges_e": {"Al1": 2.33, "C2": 0.01, "C6": 0.62, "O7": -1.27, "C8": -0.11, "C10": 0.83, "C11": -0.0, "O15": -1.23}, "work_function_eV": {"clean": 5.95, "with_it": 5.62}, "d_band_centre_of_the_bonded_atoms_when_clean_eV": -2.18, "largest_move_of_a_slab_atom_Å": 0.21, "wavenumbers_cm-1": "36 51 68 87 119 155 172 178 211 245 283 313 335 369 400 473 488 508 556 594 615 643 689 736 774 882 911 959 977 1003 1059 1119 1182 1219 1253 1326 1332 1371 1379 1391 1409 1523 1816 1904 2692 2854 2896 2937 2947 3008 3061", "poses_and_their_eV_above_it_on_the_structures_mesh": [["C to 1 Pt (×2)", 0.0], ["C to 1 Pt", 0.24]], "structure_Å": "Al1 0.00 0.00 4.18; C2 0.97 3.26 2.83; H3 1.84 3.70 2.30; H4 0.12 3.95 2.75; H5 1.22 3.15 3.90; C6 0.60 1.88 2.28; O7 -0.40 1.33 3.00; C8 1.78 0.88 2.07; H9 1.26 -0.11 2.03; C10 2.56 0.80 3.33; C11 3.99 1.13 3.45; H12 4.57 0.40 2.84; H13 4.19 2.10 2.98; H14 4.32 1.10 4.50; O15 1.89 0.43 4.34; H16 0.04 -1.44 3.47; H17 -0.66 0.28 5.59; Pt(s) 0.03 2.11 0.21; Pt(s) 2.60 1.02 0.18"}, "run_times": ["a search for a fragment's poses with the learned potential PET-MAD (93 atoms): 874 s on 16 vCPUs (AMD EPYC).", "relaxations with a learned potential, and not DFT (93 atoms): 30 s on one shared H100.", "rev-vdW-DF2 relaxation of a slab, 4 runs (76 to 93 atoms): 85 to 412 s each on 16 vCPUs (AMD EPYC, Intel Xeon).", "rev-vdW-DF2 single point on a slab, with a search for lower electronic states, 3 runs (76 to 93 atoms): 26 to 792 s each on 16 vCPUs (AMD EPYC).", "r²SCAN+rVV10 single point on a slab, with a search for lower electronic states, 2 runs (76 to 93 atoms): 201 to 470 s each on 16 vCPUs (AMD EPYC, Intel Xeon).", "optB88-vdW single point on a slab, with a search for lower electronic states, 2 runs (76 to 93 atoms): 106 to 145 s each on 16 vCPUs (AMD EPYC).", "RPBE single point on a slab, with a search for lower electronic states, 2 runs (76 to 93 atoms): 83 to 88 s each on 16 vCPUs (AMD EPYC, Intel Xeon).", "rev-vdW-DF2 force constants of an adsorbate by finite differences in the DFT code, 3 runs (93 atoms): 836 to 1,131 s each on 16 vCPUs (AMD EPYC, Intel Xeon)."]}